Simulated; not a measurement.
{"formula": "Li5TaO5", "space_group": "C2/m", "property": "point defect", "of": {"defect": "Co on Li's site", "site": ["Li", "4i", 0.2856, 0, 0.1535]}, "method": {"name": "DD-RSH-CAM supercell at one k-point, with the atoms held where r²SCAN left them after a search in PBEsol, and corrected for its size", "program": "VASP 6.6.1, with our DFT code for the band gap and the permittivities, and pydefect 0.10.1 for the correction", "known_error": "Only four levels of V to Ni in semiconductors were checked, which were 0.5 eV from measured ones on average and up to 1.2."}, "notes": ["Where Co has a partly filled d or f shell, its levels are less sure, since its structures and spins come from semilocal functionals, and a hybrid too can misplace such a shell.", "Only the nearest neighbours are listed, so longer bonds may be left out.", "The remaining notes are on the crystal's structure and ground state.", "In a wide-gap oxide of Ti, V, Nb, Ta, Mo or W, the gap in r²SCAN is typically 0 to 15% below the measured edge of absorption, by our tests."], "caution": "Some of these results are doubtful; see the notes after them.", "structure": {"cell": {"a": 9.709, "b": 3.993, "c": 5.794, "beta": 108.64}, "sites": [["Li", "2a", 0, 0, 0], ["Li", "4i", 0.2856, 0, 0.1535], ["Li", "4i", 0.3081, 0, 0.6393], ["Ta", "2c", 0, 0, 0.5], ["O", "2d", 0, 0.5, 0.5], ["O", "4i", 0.1459, 0, 0.3265], ["O", "4i", 0.1569, 0, 0.8177]], "relaxed_in": "r²SCAN", "starting_structure": "a calculated one from the Materials Project"}, "values": {"host_band_gap_eV": 7.3, "stable_charges": [4, 2, 1, -1], "further_charges_may_be_stable": true, "transition_levels": [{"charges": "+4/+2", "above_valence_band_eV": 0.3, "below_conduction_band_eV": 7.0}, {"charges": "+2/+1", "above_valence_band_eV": 2.65, "below_conduction_band_eV": 4.65}, {"charges": "+1/-1", "above_valence_band_eV": 6.4, "below_conduction_band_eV": 0.9}]}, "ground_state": {"method": "r²SCAN", "program": "our DFT code", "energy_above_hull_meV_per_atom": 4, "magnetic_order": "none"}, "notes_on_the_results": {"notes": ["Charges from +4 to −2 were calculated, in a supercell of 88 atoms whose images lie 9.7 Å apart. There, at one mean-value k-point, away from Γ, VASP relaxed 39 defect structures with PBEsol, and then, with r²SCAN, the best at each charge that the defect held. A relaxation stops, often at its first step in the second functional, once it is predicted to gain under 4 meV more in the first or 8 meV in the second, and that gain is counted. One that runs out of steps may have up to 50 meV left. The size correction (after Kumagai and Oba) uses a static permittivity of 12 to 33 by axis. Of three sites it is on the one that is lowest at a charge of +2, by 0.29 and 0.33 eV in PBEsol. Its other charges were started only there, and on another site its levels may differ.", "VASP then ran DD-RSH-CAM on seven of the defect's structures and on the perfect cell, with the atoms held. Those are the states that were stable in r²SCAN or might become so, with any other spin that lay lowest in PBEsol but that neither of the two could hold, and the hybrid hasn't tested any other charge. The valence-band top is the perfect cell's highest level, moved by r²SCAN's step from its k-point to the true top, and the gap of 7.3 eV is DD-RSH-CAM's by our DFT code. These values leave out spin–orbit coupling, which narrows the ground state's gap by 0.05 eV. DD-RSH-CAM's share of exact exchange falls from 100% at short range to 30% at long range, which is the inverse of the crystal's electronic permittivity, and is half way between at 0.4 Å. Where a band edge is made of d levels whose shell isn't full, DD-RSH-CAM's gap can be far too wide: by 1 to 3 eV in the monoxides from MnO to NiO (Liu et al., 2020, J. Phys.: Condens. Matter 32, 015502). In our tests it is 0.7 eV too wide in TiO₂, whose shell is empty, and in LiCoO₂, whose cobalt has no moment, it is 6.5 eV where HSE06 gives 4.2.", "As the Fermi level rises through the gap, the defect's charge goes from +4 to +2, then +1, then −1. (+4/+2) lies 0.30 eV above the valence-band top and 7.00 eV below the conduction-band bottom. It takes more than one electron at once, but there the charge +3 lies 0.01 eV higher, so near that a negative U isn't shown. (+2/+1) lies 2.65 eV above the valence-band top and 4.65 eV below the conduction-band bottom. (+1/−1) lies 6.40 eV above the valence-band top and 0.90 eV below the conduction-band bottom. It takes more than one electron at once (negative U), and there the charge 0 lies 0.40 eV higher.", "Counting from the valence-band top, the study from r²SCAN's energies, in HSE06's gap of 5.4 eV, has (+4/+3) at 0.40 eV; (+3/+2) at 0.95 eV; (+2/+1) at 2.02 eV; (+1/0) at 3.83 eV; (0/−1) at 4.58 eV; (−1/−2) at 4.98 eV. That puts (+4/+3) 4.96 eV, (+3/+2) 4.42 eV, (+2/+1) 3.34 eV, (+1/0) 1.54 eV, (0/−1) 0.78 eV and (−1/−2) 0.39 eV below HSE06's conduction-band bottom.", "At a charge of +2, with four unpaired electrons and 84% of the atoms' spin on one Co, it has 4 O at 1.85 to 1.93 Å, where Li had 4 O at 1.93 to 2.07 Å. At a charge of +1, with three unpaired electrons and 94% of the atoms' spin on one Co, it has 5 O at 1.95 to 2.36 Å, where Li had 5 O at 1.93 to 2.39 Å. At a charge of +4, with four unpaired electrons and 62% of the atoms' spin on one Co, it has 5 O at 1.75 to 1.92 Å, where Li had 4 O at 1.93 to 2.07 Å. At a charge of −1, with one unpaired electron and 74% of the atoms' spin on one Co, it has 5 O at 2.06 to 2.39 Å, where Li had 4 O at 1.93 to 2.07 Å, and lies 0.6 Å off the site.", "At a charge of +4, DD-RSH-CAM leaves a force of 3.7 eV/Å, net of any in the perfect cell, on an atom, so that state might gain up to some tenths of an eV by relaxing.", "In r²SCAN another spin lay about as low at a charge of +3 and +2. The hybrid may not have been run with that spin, so such a charge may be more stable than it seems here.", "In the study in r²SCAN, the last hole at a charge of +4 is bound hardly more deeply, if at all, than one that traps itself in the perfect crystal, which gains 0.81 eV with its self-interaction avoided. So it may belong or pass to the host, and that charge may not be stable.", "The remaining notes are on the crystal's structure and ground state.", "Learned potentials relaxed some other structures of this formula and put them higher, and DFT didn't calculate them, so one may still be lower."]}, "run_times": {"this_property": ["Our DFT code, r²SCAN DFPT permittivity and Born charges with their ground state (11 atoms, 100 k-points, further k-points of its own for the field's response): 9 s on 16 vCPUs (AMD EPYC).", "Our DFT code, RPA@r²SCAN dielectric matrix at one q-point with its ground state (11 atoms, 6 k-points, 955 empty bands, 150 eV screening cutoff): 10 s on 16 vCPUs (AMD EPYC).", "Our DFT code, DD-RSH-CAM single point (11 atoms, 50 k-points): 19 s on 16 vCPUs (AMD EPYC).", "Our DFT code, DD-RSH-CAM's screened stand-in single point with band energies (11 atoms, 50 k-points, bands at 5 k-points): 40 s on 16 vCPUs (AMD EPYC).", "Our DFT code, r²SCAN single point (11 atoms, 100 k-points): 6 s on 4 vCPUs (AMD EPYC).", "Our DFT code, HSE06 single point with band energies (11 atoms, 50 k-points, bands at 5 k-points): 25 s on 16 vCPUs (AMD EPYC).", "Our DFT code, r²SCAN single point with band energies (11 atoms, 240 k-points, bands at 4 k-points): 8 s on 4 vCPUs (AMD EPYC).", "Our DFT code, r²SCAN DFPT Γ-point phonons, permittivity and Born charges with their ground state (11 atoms, 100 k-points, further k-points of its own for the field's response): 19 s on 16 vCPUs (AMD EPYC).", "pydefect, finite-size charge corrections, 46 runs: 2 to 5 s each on 4 vCPUs, summing to 2.0 min.", "Its runs, timed or not, include those on the perfect crystal, and the semilocal search for the defect's structures."]}}